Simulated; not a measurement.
{"film": "amorphous InGaZnO₄", "defect": "one added O", "method": "Plane-wave PAW DFT in our DFT code, at the one k-point (¼, ¼, ¼) and at the film's own fixed lattice. r²SCAN found the structures, with the middle of a smooth cutoff at 330 eV in the searches and then at 540 eV. HSE06, DD-PBE0 and HISS are single points at those structures, at 510 eV. DD-PBE0 has 1/ε∞ = 0.276 of exact exchange, by the film's calculated ε∞, and HISS is a double range-separated hybrid. An even number of electrons was relaxed without spin, and then tested for a lower magnetic state in r²SCAN, but in the hybrids only at a peroxide's saddles with a narrow gap. \"HSE06, relaxed\" is no single point, but has each structure converged again in HSE06. At each charge DFT relaxed starting structures about the site. Where a first round of those gave a form of the wanted sort, with an even number of electrons, a learned potential proposed more. The lowest form of that sort was taken, which needn't be the lowest in the cell. Where hops were searched, it then settled, step by step, into any lower minimum that it reaches with its charge kept, either over less than 0.2 eV or, if that minimum is no hop away, by a way no higher than its lowest hop. The film wasn't annealed about it. At −2 the added O is an oxide ion like the rest, and is taken to be the one that is left over when all O are matched to the perfect film's sites by the least movement. At 0 two O are bonded, as a peroxide. The first starts lay within about 3.5 Å of the chosen O, and were followed wherever they relaxed to. The charge −1, which has one hole within 4.2 Å of the added O, was searched from their forms. A single hole counts as trapped if two atoms have at least 0.45 of its spin in r²SCAN, by Hirshfeld's moments. r²SCAN tends to spread a hole, and to distort the film too little about it. It may find none where a hybrid would, and the hybrids' single points may bind one too weakly. That, or a missed form, would make the correlation energy U too low. So a hole was also relaxed in HSE06 directly, with the metals pushed back from one O near the defect, and the spin set there. It began from r²SCAN's lowest minimum, or from the form with no hole, and r²SCAN's starts may include its result. In \"HSE06, relaxed\", levels and comparisons between sites take the lower of the two forms, unless that hole went over 4.2 Å away. Where it's over 0.1 eV the lower, those comparisons leave out the other methods' values that involve this charge, as a film's means always do. They leave out those values in every method where HSE06's hole didn't stay at the defect, and r²SCAN's lies over 0.2 eV above one that spread or went elsewhere. A formation energy has the Fermi level at the same method's conduction edge, counts O from ½O₂ at rest, and has Kumagai and Oba's correction for a charge's images. A level (q/q′) is the Fermi level at which those charges' lowest forms tie. Unless they say otherwise, levels are counted from the same method's conduction edge in the perfect cell, with its atoms at rest, so a positive one is in the band. The valence edge is that cell's highest filled level, and a level under it means that the holes would rather be in the band. Two charges' forms may lie at different places, and what is calculated from both then includes the energy of that move. A site that has no such form, as one that traps nothing, has no value. Two sites that lead to one form count once. Each quantity is over the sites that have it in all the methods shown, if there are at least four, and a method that lacks over a fifth of its sites isn't shown. Any groups are by the metals about the defect's anion, or for a level or a filling about the O that was taken out.", "film's_making": "The film is modelled by 8 cubic, periodic and stoichiometric cells of 168 atoms, with no surface and no hydrogen of their own. A learned potential cooled each from a melt, at 10 K/ps from 1,900 to 700 K, at no pressure. r²SCAN relaxed the cells to zero pressure, though a cube keeps a shear stress of about 1 GPa, and aged them: it put a vacancy (neutral, and +2) or a proton at each O, or a hydride beside each metal atom, relaxed, undid that and relaxed again, and kept any form that was over 0.04 eV lower with no O–O or metal–metal bond. A wider search can still find lower ones. A sputtered or ALD film isn't made so, and its structure may differ.", "known_errors": {"levels": "At 30 sites of ten such defects in three compositions, r²SCAN's search was repeated with up to twice the starts and other random shakes. Of their 55 forms, 51 kept their energy within 0.05 eV. The other four differed by 0.3 to 0.5 eV (20 to 35% of r²SCAN's mean gap), two each way, so a search can miss a lower form. In cells four times as large, relaxed again in r²SCAN at the lower cutoff and with no new search, 55 formation energies moved by 0.13 eV, and 39 levels by 0.12 (root mean squares; both about 9% of that gap). Those of charged added O, of two holes and of two trapped electrons moved by up to 0.5. At the same structures, 16 r²SCAN levels differed in VASP by 0.04 eV, and 47 formation energies by 0.08 (root mean squares; 3 and 6% of that gap). From each method's conduction edge, 27 two-electron levels of added O, and of N, F or Cl in an O's place, lay on average 0.60 eV higher in r²SCAN than in the RPA with G₀W₀'s edge, and 0.42 higher in HSE06 (20 and 14% of G₀W₀'s gap). DD-PBE0's and HISS's differed from the RPA's by 2 and 4% of it (root mean squares)."}, "lab_check": {"levels": "No energy or level of this defect in an amorphous film was compared with a measurement, so those and their trends with composition are unchecked. We found no sound measured energy of a peroxide of In, Ga or Zn. In crystals, the enthalpies of making Li₂O₂, SrO₂ and BaO₂ from their metals' oxides and O₂ were compared with measured ones, at 298 K and with r²SCAN's harmonic modes. HSE06's were too high by 0.29 eV for each added O (a root mean square; 49% of their size), which misses our bar of 0.2 eV, DD-PBE0's by 49%, HISS's by 41% and r²SCAN's by 27%. HSE06's changes between metals were off by 17% of the measured changes, within our bar of 50%. HSE06's gap of amorphous InGaZnO₄ is 21% under measured ones, and DD-PBE0's and HISS's are 8 to 9% over."}, "density_g/cm³": 5.84, "sites": "32 in 8 cells, each an O that was chosen at random, apart from its cell's others", "of_which_are_in_a_lower_form_of_their_cell,_to_which_the_defect_led,_and_needn't_be_typical": 2, "of_which_had_their_hops_searched,_and_so_could_settle_lower": 30, "mean_gap_eV": {"r²SCAN": 1.38, "HSE06": 2.49, "DD-PBE0": 3.44, "HISS": 3.4}, "sites_with_a_form_from_r²SCAN's_search,_by_charge": {"0": 32, "−1": 32, "−2": 32}, "sites_with_both_even_charges,_by_the_stablest_at_the_conduction_edge": {"r²SCAN": {"−2": 32}, "HSE06": {"−2": 32}, "DD-PBE0": {"−2": 32}, "HISS": {"−2": 32}, "HSE06, relaxed": {"−2": 31}}, "the level (0/−2) from the conduction edge, in eV": {"sites": 31, "mean": {"r²SCAN": -0.9, "HSE06": -1.07, "DD-PBE0": -1.48, "HISS": -1.49, "HSE06, relaxed": -1.09}, "standard_deviation": {"r²SCAN": 0.21, "HSE06": 0.22, "DD-PBE0": 0.23, "HISS": 0.24, "HSE06, relaxed": 0.23}, "least": {"r²SCAN": -1.22, "HSE06": -1.39, "DD-PBE0": -1.81, "HISS": -1.91, "HSE06, relaxed": -1.42}, "most": {"r²SCAN": -0.42, "HSE06": -0.61, "DD-PBE0": -1.02, "HISS": -0.94, "HSE06, relaxed": -0.64}}, "the level (0/−1) from the conduction edge, in eV": {"sites": 31, "mean": {"HSE06, relaxed": -0.68}, "standard_deviation": {"HSE06, relaxed": 0.38}, "least": {"HSE06, relaxed": -1.35}, "most": {"HSE06, relaxed": 0.11}}, "the level (−1/−2) from the conduction edge, in eV": {"sites": 27, "mean": {"HSE06, relaxed": -1.48}, "standard_deviation": {"HSE06, relaxed": 0.2}, "least": {"HSE06, relaxed": -1.95}, "most": {"HSE06, relaxed": -1.02}}, "the level (0/−2) over the valence edge, in eV": {"sites": 31, "mean": {"r²SCAN": 0.48, "HSE06": 1.43, "DD-PBE0": 1.97, "HISS": 1.91, "HSE06, relaxed": 1.45}, "standard_deviation": {"r²SCAN": 0.25, "HSE06": 0.25, "DD-PBE0": 0.26, "HISS": 0.28, "HSE06, relaxed": 0.26}, "least": {"r²SCAN": 0.11, "HSE06": 1.07, "DD-PBE0": 1.61, "HISS": 1.51, "HSE06, relaxed": 1.05}, "most": {"r²SCAN": 1.12, "HSE06": 2.04, "DD-PBE0": 2.58, "HISS": 2.53, "HSE06, relaxed": 2.09}}, "the level (0/−1) over the valence edge, in eV": {"sites": 31, "mean": {"HSE06, relaxed": 1.86}, "standard_deviation": {"HSE06, relaxed": 0.41}, "least": {"HSE06, relaxed": 1.17}, "most": {"HSE06, relaxed": 2.85}}, "the level (−1/−2) over the valence edge, in eV": {"sites": 27, "mean": {"HSE06, relaxed": 1.09}, "standard_deviation": {"HSE06, relaxed": 0.23}, "least": {"HSE06, relaxed": 0.59}, "most": {"HSE06, relaxed": 1.62}}, "the correlation energy U, which is the second electron's level less the first's, in eV": {"sites": 30, "mean": {"HSE06, relaxed": -0.81}, "standard_deviation": {"HSE06, relaxed": 0.43}, "least": {"HSE06, relaxed": -1.61}, "most": {"HSE06, relaxed": -0.09}}, "the formation energy at charge 0, in eV": {"sites": 32, "mean": {"r²SCAN": 0.79, "HSE06": 0.97, "DD-PBE0": 0.96, "HISS": 0.89, "HSE06, relaxed": 0.96}, "standard_deviation": {"r²SCAN": 0.2, "HSE06": 0.2, "DD-PBE0": 0.2, "HISS": 0.23, "HSE06, relaxed": 0.2}, "least": {"r²SCAN": 0.28, "HSE06": 0.45, "DD-PBE0": 0.43, "HISS": 0.36, "HSE06, relaxed": 0.45}, "most": {"r²SCAN": 1.16, "HSE06": 1.35, "DD-PBE0": 1.34, "HISS": 1.28, "HSE06, relaxed": 1.34}}, "the formation energy at charge −1, in eV": {"sites": 28, "mean": {"HSE06, relaxed": 0.28}, "standard_deviation": {"HSE06, relaxed": 0.29}, "least": {"HSE06, relaxed": -0.2}, "most": {"HSE06, relaxed": 0.85}}, "the formation energy at charge −2, in eV": {"sites": 27, "mean": {"r²SCAN": -0.97, "HSE06": -1.13, "DD-PBE0": -1.95, "HISS": -2.05, "HSE06, relaxed": -1.19}, "standard_deviation": {"r²SCAN": 0.33, "HSE06": 0.34, "DD-PBE0": 0.34, "HISS": 0.38, "HSE06, relaxed": 0.34}, "least": {"r²SCAN": -1.6, "DD-PBE0": -2.5}, "most": {"r²SCAN": -0.38, "HSE06": -0.51, "DD-PBE0": -1.3, "HISS": -1.11, "HSE06, relaxed": -0.57}, "HSE06's_mean_by_the_metals": {"GaZn2": "-1.35 at 3 sites", "In2GaZn": "-1.24 at 3 sites", "InGaZn2": "-0.96 at 4 sites"}}}